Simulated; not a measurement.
{"property": "migration barrier, by several methods", "host": "ZnSe", "host_structure": "zinc-blende", "defect": "interstitial Mn", "charge": 2, "unpaired_electrons": 5, "definition": "The highest point of the lowest path that was found on which the guest can travel without end in at least one direction, counted from the defect's lowest form (a form is a relaxed local minimum), at a fixed charge and spin. As for diffusion in equilibrium, the path needn't pass through that form, though a guest that starts there has to get out of it first. The guest may take a host atom's site while that atom stays beside it (within 3.3 Å for the lowest form, unless the path has a lower one, and about 4.7 Å on the way, or 0.3 Å more in the larger cell). It leaves out the energy to form the defect, and any trapping at others. That path is r²SCAN's, for travel in all three dimensions. A rough first look in r²SCAN tried the charges +3, +2, +1 and 0, and set aside +3, for which it had no lowest form that held its carriers. This one was taken as the lowest of the rest over part of the gap. It needn't be the stable one at a given Fermi level.", "in_every_method": "The structures are r²SCAN's, in fixed supercells on the host's r²SCAN lattice, and the other methods' values are at those. A method shares the doubts of those that it builds on. There is no zero-point, thermal or spin–orbit term, and the two functionals have no added dispersion term. The number of unpaired electrons is held. A charged cell has a uniform background, and no correction, which would nearly cancel in a barrier.", "check_against_measurements": "Only the two functionals were set against measurements of anything like this defect. The search can miss a lower form or path, which no later method would mend, and a measured barrier can include trapping or be along a harder direction.", "methods": [{"method": "r²SCAN", "program": "dft", "how": "Plane-wave PAW DFT, on the host's r²SCAN lattice, with the supercell fixed and all atoms free. Forms were relaxed from many starts and joined by climbing-image elastic bands, in r²SCAN at 420 eV, in 64 sites with 2×2×2 k-points. The search then went on from its low forms and hops in 128 sites with one mean-value k-point. In all it took 69 relaxations and 36 bands in r²SCAN. r²SCAN's barrier is from single points on the deciding structures, at 520 eV with 2×2×2 k-points. Those runs were made earlier, and aren't among the times below.", "known_error": "It missed 10 loosely measured barriers of interstitials, most in nitrides, by 0.43 eV on average (at worst 1.15 too low).", "barrier_eV": 0.69}, {"method": "HSE06", "program": "dft", "how": "r²SCAN's value, plus the change from r²SCAN to HSE06 in self-consistent single points, in 64 sites at 520 eV with 2×2×2 k-points.", "known_error": "With its own structures it did about as well as r²SCAN on those.", "barrier_eV": 0.74}, {"method": "RPA+ on r²SCAN's orbitals", "program": "dft", "how": "r²SCAN's value, plus the change from r²SCAN to exact exchange with random-phase correlation and a local short-range correction, evaluated once on r²SCAN's orbitals. That is for the whole cell of 64 sites at 500 eV, without the cores' correlation, at the one k-point (½, ½, 0).", "known_error": "It wasn't checked on this sort of defect, and was no nearer than r²SCAN to other guests' measured barriers. Another k-point moved its change by up to 0.24 eV in a test with a small gap, and by 0.03 or less in four others.", "barrier_eV": 0.75, "each_run_with_its_scf": ["56.8 minutes on 60 vCPUs, with 34 GiB", "33.2 minutes on 60 vCPUs, with 34 GiB"]}, {"method": "RPA+ on HSE06's orbitals", "program": "dft", "how": "HSE06's value, plus the change from HSE06 to exact exchange with random-phase correlation and a local short-range correction, evaluated once on HSE06's orbitals. That is for the whole cell of 64 sites at 500 eV, without the cores' correlation, at the one k-point (½, ½, 0).", "known_error": "It wasn't checked on this sort of defect, and was no nearer than r²SCAN to other guests' measured barriers. Other k-points moved its change by up to 0.05 eV in five hops in Si and Ge.", "barrier_eV": 0.76, "each_run_with_its_scf": ["129.8 minutes on 60 vCPUs, with 49 GiB", "94.5 minutes on 60 vCPUs, with 49 GiB"]}, {"method": "CCSD(T) embedded in RPA+", "program": "dft", "how": "The value in RPA+ on HSE06's orbitals, plus the change when coupled cluster with singles, doubles and perturbative triples replaces it for a region around the defect, in the same cell and at the same k-point. It keeps about 8 to 11 virtual natural orbitals for each occupied one, with an MP2 correction for more. The rest of the crystal stays in RPA+.", "known_error": "It wasn't checked on this sort of defect, and was no nearer than r²SCAN to other guests' measured barriers. A larger region or more virtual orbitals moved it by up to 0.03 eV in five simple closed-shell hops.", "why_null": "It wasn't run, since a region of whole shells, with all the nearest neighbours of the atoms that change, would have over about 33 occupied orbitals, the limit that was set for these machines' memory.", "barrier_eV": null}], "structures": {"about": "r²SCAN's places in the smaller cell, in Å, of the atoms near the change, at the minimum and then at the saddle, where like atoms are paired by nearness. The saddle needn't lie beside the minimum, so the arrows needn't show a single hop, and an atom's periodic image may be nearer to the guest than the place that is shown.", "unit_cell_ang": [[5.666, 0.0, 0.0], [0.0, 5.666, 0.0], [0.0, 0.0, 5.666]], "supercell_ang": [[0.0, -11.332, 0.0], [-11.332, 0.0, 0.0], [0.0, 0.0, -11.332]], "atoms": ["Mn 0.00 0.00 0.00 → 0.69 0.69 0.69", "Se -1.44 1.44 1.44 → -1.49 1.45 1.45", "Se 1.44 -1.44 1.44 → 1.45 -1.49 1.45", "Se 1.44 1.44 -1.44 → 1.45 1.45 -1.49", "Se -1.44 -1.44 -1.44 → -1.39 -1.39 -1.39", "Zn 2.98 0.00 0.00 → 3.11 -0.09 -0.09", "Zn 0.00 2.97 0.00 → -0.09 3.12 -0.09", "Zn 0.00 0.00 2.98 → -0.09 -0.09 3.12", "Zn -2.98 0.00 0.00 → -2.89 -0.03 -0.03", "Zn 0.00 0.00 -2.98 → -0.03 -0.03 -2.89", "Zn 0.00 -2.98 0.00 → -0.03 -2.89 -0.03"]}, "run_times": ["r²SCAN single point, in the DFT code, 2 runs (65 atoms): 75 to 77 s each on 16 vCPUs (AMD EPYC).", "HSE06 single point, in the DFT code, 2 runs (65 atoms): 429 to 437 s each on 16 vCPUs (AMD EPYC).", "RPA+ single point on r²SCAN's orbitals, in the DFT code, 2 runs (65 atoms): 1,994 to 3,409 s each on 60 vCPUs (AMD EPYC, Intel Xeon).", "RPA+ single point on HSE06's orbitals, in the DFT code, 2 runs (65 atoms): 5,672 to 7,792 s each on 60 vCPUs (Intel Xeon)."]}